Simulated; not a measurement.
{"formula": "K3Ca(AsO4)2", "space_group": "C2/m", "property": "a calculation that gave no result", "of": {"calculation": "a fit to the energies of spin orders", "settings": {"transition": "Curie"}}, "method": {"name": "a fit to the energies of spin orders, for the crystal as relaxed in r²SCAN", "program": "The DFT code for the ground state"}, "notes": ["The remaining notes are on the crystal's structure and ground state.", "Where the moments lie on non-metals, the gap in r²SCAN can be far narrower than a hybrid functional's.", "r²SCAN can choose the wrong magnetic order, or give one to a crystal that really has none."], "caution": "Some of these results are doubtful; see the notes after them.", "structure": {"cell": {"a": 10.177, "b": 5.876, "c": 7.486, "beta": 97.06}, "sites": [["K", "2a", 0, 0, 0], ["K", "4i", 0.3307, 0, 0.3188], ["Ca", "2c", 0, 0, 0.5], ["As", "4i", 0.346, 0, 0.7624], ["O", "4i", 0.1795, 0, 0.7293], ["O", "4i", 0.3887, 0, 0.9918], ["O", "8j", 0.094, 0.266, 0.3287]], "relaxed_in": "r²SCAN", "starting_structure": "a calculated one, made by putting other elements into a structure from the Materials Project or the Crystallography Open Database and relaxing it with the learned potential PET-OMat"}, "ground_state": {"method": "r²SCAN", "program": "dft", "energy_above_hull_meV_per_atom": 40, "magnetic_order": "ferromagnetic", "kind_of_order_is_decided_in_this_method": false}, "notes_on_the_results": {"notes": ["Those differ slightly, which adds to the error of any difference between the runs, and can by itself fail a check.", "The calculation in r²SCAN gave no ordering temperature. The couplings were to be fitted to the energies of collinear orders. 15 runs were made, in cells of up to 28 atoms, of which 6 are left out, for moments that changed their sizes or directions. The k-meshes have 24 to 48 points. That leaves too few to fix the couplings, so there are no values. Spins that turn over or change size with their order don't follow a Heisenberg model.", "The remaining notes are on the crystal's structure and ground state.", "The magnetic order is undecided, since the lowest states are too close to rank with confidence.", "The gap depends on the order: in r²SCAN and on the same k-points, another state, with opposed spins and no net moment, has a gap that is 0.06 eV wider."]}, "run_times": {"this_calculation": ["r²SCAN single point (14 atoms, 48 k-points, spin-polarised): 83 s on 4 vCPUs (Intel Xeon).", "r²SCAN single point, 18 runs (28 atoms, 24 k-points, spin-polarised): 9 to 21 s each on 16 vCPUs, summing to 4.1 min.", "r²SCAN single point (14 atoms, 48 k-points, spin-polarised): 28 s on 4 vCPUs (Intel Xeon).", "Together these used 72 vCPU-minutes."]}}